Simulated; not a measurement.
{"formula": "CsRb3O2", "space_group": "Pn-3m", "property": "Bader charges", "method": {"name": "r²SCAN+rVV10, with Bader's analysis of the density", "program": "our DFT code", "known_error": "In our tests on over 100 crystals, our DFT code's and VASP's mean charges of an element differed by 0.01 e in the median, and by about 0.3 e at most, in perchlorates, where our DFT code's match a calculation with all the electrons."}, "notes": ["A Bader charge is not an oxidation state: in a salt it's usually smaller, and in an alloy it also counts how the atoms share the space.", "Our own script averages the atoms' charges, and gives any maximum of the density on a bond between two like atoms of a non-metal or metalloid to those atoms.", "The remaining notes are on the crystal's structure and ground state.", "The gap in r²SCAN+rVV10 is typically 20 to 30% too narrow, by our tests."], "structure": {"origin_choice": 2, "cell": {"a": 6.806}, "sites": [["Cs", "2a", 0.25, 0.25, 0.25], ["Rb", "6d", 0.25, 0.75, 0.75], ["O", "4b", 0, 0, 0]], "relaxed_in": "r²SCAN+rVV10", "starting_structure": "a calculated one from the Alexandria database"}, "values": {"mean_charges_e": {"Cs": 0.7, "Rb": 0.76, "O": -1.49}, "mean_basin_volumes_Å3": {"Cs": 34.2, "Rb": 26.4, "O": 21.3}}, "ground_state": {"method": "r²SCAN+rVV10", "program": "our DFT code", "energy_above_hull_meV_per_atom": 25, "magnetic_order": "none"}, "run_times": {"this_property": ["Our DFT code, r²SCAN+rVV10 single point with Bader charges (12 atoms, 128 k-points): 21 s on 4 vCPUs (Intel Xeon)."]}}